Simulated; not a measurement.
{"formula": "Na14Al4O13", "space_group": "P2_1/c", "property": "band gap", "method": {"name": "HSE06, without phonons or spin–orbit coupling, but for the values that name the coupling", "program": "dft", "known_error": "In our tests on crystals other than halides to which it gave 4 to 6 eV, HSE06 missed 14 measured band gaps by 0.4 eV on average, nearly always too narrow, and 28 edges of absorption by as much, either way."}, "notes": ["HSE06's band edges were sought on its k-mesh, at points where the ground state's bands lie at or near their edges, and where its own levels pointed to a narrower gap. So a place that symmetry doesn't fix is usually taken from those bands, and is only rough.", "Coordinates of k are in the reciprocal axes of the conventional cell."], "structure": {"cell": {"a": 5.926, "b": 27.034, "c": 5.93, "beta": 119.61}, "sites": [["Na", "4e", 0.2154, 0.2243, 0.4406], ["Na", "4e", 0.209, 0.7182, 0.9495], ["Na", "4e", 0.2185, 0.1123, 0.464], ["Na", "4e", 0.2328, 0.0003, 0.4646], ["Na", "4e", 0.2501, 0.6111, 0.9639], ["Na", "4e", 0.3492, 0.0539, 0.9983], ["Na", "4e", 0.3677, 0.6604, 0.5057], ["Al", "4e", 0.1561, 0.1652, 0.0009], ["Al", "4e", 0.1649, 0.555, 0.4995], ["O", "2a", 0, 0, 0], ["O", "4e", 0.0284, 0.1049, 1.0002], ["O", "4e", 0.0625, 0.7103, 0.5069], ["O", "4e", 0.1809, 0.1702, 0.7183], ["O", "4e", 0.1822, 0.5568, 0.2145], ["O", "4e", 0.4556, 0.1707, 0.2885], ["O", "4e", 0.4648, 0.557, 0.7846]], "relaxed_in": "r²SCAN", "starting_structure": "a measured one from the Crystallography Open Database"}, "values": {"band_gap_eV": 4.14, "gap_type": "indirect", "valence_top_at": "near k = (0.23, 0, 0.37)", "conduction_bottom_at": "Γ", "least_direct_gap_eV": 4.21, "least_direct_gap_at": "Γ", "band_gap_with_spin_orbit_eV": 4.14}, "ground_state": {"method": "r²SCAN", "program": "dft", "energy_above_hull_meV_per_atom": 0, "band_gap_eV": 3.19, "magnetic_order": "none"}, "notes_on_the_results": {"notes": ["Spin–orbit coupling doesn't change the gap in r²SCAN on this structure, and so is taken not to change HSE06's."]}, "run_times": {"this_property": ["HSE06 single point with band energies (62 atoms, 9 k-points, bands at 8 k-points): 40 s on 32 vCPUs (AMD EPYC).", "r²SCAN+SOC single point with band energies (62 atoms, 16 k-points, with a search for the band edges over many further k-points): 71 s on 16 vCPUs (AMD EPYC).", "Together these used 40 vCPU-minutes.", "Of these, the runs added for a study of the band edges with spin–orbit coupling (methods run: r²SCAN+SOC) used 19 vCPU-minutes.", "A calculation may also rest on runs that weren't added for it."]}}